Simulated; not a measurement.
{"formula": "Mg6Sn2Ge", "space_group": "P-3m1", "property": "Mössbauer parameters", "of": {"nucleus": "119Sn"}, "method": {"name": "r²SCAN", "program": "dft", "known_error": "In our tests its isomer shifts missed 27 measured ones by 0.12 mm/s on average, and its splittings were typically a quarter off, and too large for tin(II)."}, "notes": ["The parameters are for atoms at rest. Velocities are for the γ ray of 23.87 keV. The splitting has the sign of eQVzz, for the excited level's tabulated quadrupole moment Q of −132 mb (Stone, IAEA, INDC(NDS)-0833, 2021).", "The isomer shift is against CaSnO₃ or SnO₂, from the density at the nucleus by a straight line that is fitted to the measured shifts of 27 sites. How well it ranks similar crystals hasn't been tested.", "Spin–orbit coupling is left out, which can move the gradients at and beside Sn. In our tests it moved some heavy elements' by next to nothing, and Bi's in Bi₂Se₃ by over half.", "The remaining notes are on the crystal's structure and ground state.", "With spin–orbit coupling a gap in r²SCAN is usually too narrow, so it needn't be nearer the real one than the gap without."], "caution": "The crystal's structure or ground state is in some doubt; see the notes after the results.", "structure": {"cell": {"a": 4.695, "c": 11.47}, "sites": [["Mg", "2c", 0, 0, 0.24], ["Mg", "2d", "1/3", "2/3", 0.076], ["Mg", "2d", "1/3", "2/3", 0.5848], ["Sn", "2d", "1/3", "2/3", 0.3293], ["Ge", "1a", 0, 0, 0]], "relaxed_in": "r²SCAN", "starting_structure": "a calculated one from the Materials Project"}, "values": {"sites": {"Sn": {"isomer_shift_mm_per_s": 1.71, "quadrupole_splitting_mm_per_s": -0.2, "Vzz_1e21_V_per_m2": 2.47, "asymmetry": 0, "Vzz_axis": "along c (towards a neighbouring Mg)"}}}, "ground_state": {"method": "r²SCAN", "program": "dft", "energy_above_hull_meV_per_atom": 14, "magnetic_order": "none"}, "notes_on_the_results": {"notes": ["By Löwdin's projections, Sn's valence shell holds 1.69 s and 4.73 p electrons, of which the p orbital along the axis of Vzz holds 1.56 electrons, and the two across it 1.58 each on average. These counts move charge from anions to cations, so they compare only between sites with like neighbours, and to about 0.03 electron. In our tests an imbalance of under 0.2 electron followed the gradient poorly. In a few test crystals an s electron was worth about +3.6 mm/s of shift, and a p electron −0.4.", "The remaining notes are on the crystal's structure and ground state.", "In r²SCAN, a gap as narrow as this crystal's is often half the real one, or less."]}, "run_times": {"this_property": ["r²SCAN single point with electric field gradients (9 atoms, 243 k-points): 9 s on 4 vCPUs (AMD EPYC).", "r²SCAN single point (9 atoms, 243 k-points): 12 s on 4 vCPUs (AMD EPYC).", "Together these used 84 vCPU-seconds."]}}